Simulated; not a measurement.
{"material": "amorphous Sm₀.₈Zr₀.₂O₁.₁₆N₀.₂₉ on 4H-SiC", "family": "amorphous insulators on GaN and silicon carbide", "design": {"channel": "4H-SiC", "host": "Sm", "guest": "Zr", "share": 0.2, "nitrogen": 0.2}, "what": "one periodic stack of amorphous Sm₀.₈Zr₀.₂O₁.₁₆N₀.₂₉ and 4H-SiC(0001), with two interfaces", "formula": "Sm28Zr7C120H24N12O50Si120", "method": "Quenched from the melt with the learned potential PET-MAD, and partly relaxed in r²SCAN (our DFT code) with the channel's inner planes held. The barriers use this stack's line-up, HSE06 edges for the channel, and dielectric-dependent PBE0 edges for the vibrating glass. The channel is two mirrored halves, whose backs are capped with hydrogen and face each other across a gap.", "check_against_measurements": {"summary": "Barriers for holes were compared with 18 photoemission values from three groups, mostly of simple oxides on GaN. A change of insulator within one group's values was 0.63 eV off, against 1.03 eV for predicting no change, but among the metal oxides alone it was hardly better than predicting no change. Barriers for electrons failed the same check (1.6 eV off, no better than no change), and oxynitrides, the interface's own dipole and the other properties are unchecked.", "properties": {"barrier for holes": {"bar": "missed, with an error in a change of 0.63 eV, where 0.5 was allowed and predicting no change gives 1.03", "least_change_taken_as_resolved": "0.65 eV"}}, "failed": {"barrier for electrons": "an error in a change of 1.63 eV, against a bar of 0.50 and 1.60 for predicting no change"}}, "known_limit": "Against 12 measured cases on GaN and SiC, ten of this method's conduction edges were within about 0.8 eV, as often high as low. MgO's was about 3 eV too low, and that of an oxide of Al and Ti 1.5 eV too high. So a change in the barrier for electrons between insulators was no better than predicting none. Where our DFT code holds a lanthanide's 4f shell in the core, it uses pslibrary's PAW files with an added f projector. That projector was set by agreement with VASP, so a repeat in VASP isn't wholly independent.", "caveats": ["The learned potential treated Sm as Y. DFT has Sm with its 4f shell in the core, so the edges leave out any 4f levels.", "By our own rule, a cell is partly crystallised if its cations' strongest Bragg peak is over half a perfect crystal's. Glassy ones have 0.15 to 0.4 of it, and some lie between.", "The hybrid's gaps of these glasses can miss those of real films by about 2 eV either way. Silica's is 9.9 eV against a measured 8.9 (Afanas'ev and Stesmans, 2000), and MgO's barriers on GaN are 2.3 eV for holes and 0.1 for electrons, against a measured 1.2 and 2.8 (Supardan and colleagues, 2019)."], "quench_ps": 13.8, "partly_crystallised": false, "strongest_bragg_peak_of_the_cations": 0.291, "barriers_ev": {"electrons": 0.005, "holes": 0.93}, "r2scan_gap_at_one_k_point_ev": 1.009, "largest_force_left_ev_angstrom": 0.27, "structure_from_learned_potential": {"lattice_angstrom": [[9.228, 5.328, 0.0], [-9.228, 5.328, 0.0], [0.0, 0.0, 44.75]], "sites_fractional": [["Si", 0.0065, 0.5034, 0.6133], ["Si", 0.1705, 0.8397, 0.6124], ["Si", 0.9999, 0.0031, 0.6124], ["Si", 0.1747, 0.3386, 0.6111], ["Si", 0.3374, 0.6702, 0.6082], ["Si", 0.3397, 0.171, 0.6166], ["Si", 0.5078, 0.5114, 0.6138], ["Si", 0.6707, 0.8395, 0.6122], ["Si", 0.4975, 0.9986, 0.6133], ["Si", 0.6725, 0.3427, 0.6123], ["Si", 0.8388, 0.6725, 0.6124], ["Si", 0.831, 0.1677, 0.6134], ["C", 0.1697, 0.6713, 0.598], ["C", 0.336, 0.0047, 0.5987], ["C", 0.1715, 0.1691, 0.5991], ["C", 0.3398, 0.5049, 0.5972], ["C", 0.5032, 0.8373, 0.5976], ["C", 0.5032, 0.3401, 0.5998], ["C", 0.6723, 0.6726, 0.5982], ["C", 0.8351, 0.0054, 0.598], ["C", 0.6656, 0.1694, 0.5991], ["C", 0.8401, 0.5057, 0.5983], ["C", 0.0033, 0.8372, 0.598], ["C", 0.0023, 0.3344, 0.599], ["Si", 0.1668, 0.6674, 0.5558], ["Si", 0.3338, 0.0016, 0.5567], ["Si", 0.1678, 0.1666, 0.5569], ["Si", 0.3348, 0.5006, 0.5555], ["Si", 0.5005, 0.8342, 0.5557], ["Si", 0.4999, 0.3341, 0.5572], ["Si", 0.6677, 0.6673, 0.5563], ["Si", 0.8338, 0.0012, 0.5562], ["Si", 0.6661, 0.167, 0.5567], ["Si", 0.8344, 0.5009, 0.5563], ["Si", 0.0005, 0.834, 0.5562], ["Si", 0.9996, 0.3328, 0.5566], ["C", 0.1667, 0.5, 0.5422], ["C", 0.3333, 0.8333, 0.5422], ["C", 0.1667, 1.0, 0.5422], ["C", 0.3333, 0.3333, 0.5422], ["C", 0.5, 0.6667, 0.5422], ["C", 0.5, 0.1667, 0.5422], ["C", 0.6667, 0.5, 0.5422], ["C", 0.8333, 0.8333, 0.5422], ["C", 0.6667, 1.0, 0.5422], ["C", 0.8333, 0.3333, 0.5422], ["C", 0.0, 0.6667, 0.5422], ["C", 0.0, 0.1667, 0.5422], ["Si", 0.1667, 0.5, 0.4999], ["Si", 0.3333, 0.8333, 0.4999], ["Si", 0.1667, 1.0, 0.4999], ["Si", 0.3333, 0.3333, 0.4999], ["Si", 0.5, 0.6667, 0.4999], ["Si", 0.5, 0.1667, 0.4999], ["Si", 0.6667, 0.5, 0.4999], ["Si", 0.8333, 0.8333, 0.4999], ["Si", 0.6667, 1.0, 0.4999], ["Si", 0.8333, 0.3333, 0.4999], ["Si", 0.0, 0.6667, 0.4999], ["Si", 0.0, 0.1667, 0.4999], ["C", 0.1667, 0.6667, 0.4858], ["C", 0.3333, 0.0, 0.4858], ["C", 0.1667, 0.1667, 0.4858], ["C", 0.3333, 0.5, 0.4858], ["C", 0.5, 0.8333, 0.4858], ["C", 0.5, 0.3333, 0.4858], ["C", 0.6667, 0.6667, 0.4858], ["C", 0.8333, 0.0, 0.4858], ["C", 0.6667, 0.1667, 0.4858], ["C", 0.8333, 0.5, 0.4858], ["C", 0.0, 0.8333, 0.4858], ["C", 0.0, 0.3333, 0.4858], ["Si", 0.1667, 0.6667, 0.4436], ["Si", 0.3333, 0.0, 0.4436], ["Si", 0.1667, 0.1667, 0.4436], ["Si", 0.3333, 0.5, 0.4436], ["Si", 0.5, 0.8333, 0.4436], ["Si", 0.5, 0.3333, 0.4436], ["Si", 0.6667, 0.6667, 0.4436], ["Si", 0.8333, 0.0, 0.4436], ["Si", 0.6667, 0.1667, 0.4436], ["Si", 0.8333, 0.5, 0.4436], ["Si", 0.0, 0.8333, 0.4436], ["Si", 0.0, 0.3333, 0.4436], ["C", 1.0, 0.5, 0.4296], ["C", 0.1667, 0.8333, 0.4296], ["C", 0.0, 0.0, 0.4296], ["C", 0.1667, 0.3333, 0.4296], ["C", 0.3333, 0.6667, 0.4296], ["C", 0.3333, 0.1667, 0.4296], ["C", 0.5, 0.5, 0.4296], ["C", 0.6667, 0.8333, 0.4296], ["C", 0.5, 1.0, 0.4296], ["C", 0.6667, 0.3333, 0.4296], ["C", 0.8333, 0.6667, 0.4296], ["C", 0.8333, 0.1667, 0.4296], ["Si", 1.0, 0.5, 0.3873], ["Si", 0.1667, 0.8333, 0.3873], ["Si", 0.0, 0.0, 0.3873], ["Si", 0.1667, 0.3333, 0.3873], ["Si", 0.3333, 0.6667, 0.3873], ["Si", 0.3333, 0.1667, 0.3873], ["Si", 0.5, 0.5, 0.3873], ["Si", 0.6667, 0.8333, 0.3873], ["Si", 0.5, 1.0, 0.3873], ["Si", 0.6667, 0.3333, 0.3873], ["Si", 0.8333, 0.6667, 0.3873], ["Si", 0.8333, 0.1667, 0.3873], ["C", 0.1667, 0.6667, 0.3732], ["C", 0.3333, 0.0, 0.3732], ["C", 0.1667, 0.1667, 0.3732], ["C", 0.3333, 0.5, 0.3732], ["C", 0.5, 0.8333, 0.3732], ["C", 0.5, 0.3333, 0.3732], ["C", 0.6667, 0.6667, 0.3732], ["C", 0.8333, 0.0, 0.3732], ["C", 0.6667, 0.1667, 0.3732], ["C", 0.8333, 0.5, 0.3732], ["C", 0.0, 0.8333, 0.3732], ["C", 0.0, 0.3333, 0.3732], ["H", 0.1667, 0.6667, 0.3493], ["H", 0.3333, 0.0, 0.3493], ["H", 0.1667, 0.1667, 0.3493], ["H", 0.3333, 0.5, 0.3493], ["H", 0.5, 0.8333, 0.3493], ["H", 0.5, 0.3333, 0.3493], ["H", 0.6667, 0.6667, 0.3493], ["H", 0.8333, 0.0, 0.3493], ["H", 0.6667, 0.1667, 0.3493], ["H", 0.8333, 0.5, 0.3493], ["H", 0.0, 0.8333, 0.3493], ["H", 0.0, 0.3333, 0.3493], ["Si", 0.0003, 0.5166, 0.9977], ["Si", 0.1664, 0.8436, 0.0019], ["Si", 0.998, 0.9997, 0.9956], ["Si", 0.1602, 0.3323, 0.9999], ["Si", 0.3323, 0.6631, 0.0012], ["Si", 0.3326, 0.1702, 0.0007], ["Si", 0.4928, 0.4958, 0.999], ["Si", 0.6658, 0.8358, 0.9971], ["Si", 0.4865, 0.9911, 0.9957], ["Si", 0.6592, 0.3286, 0.0008], ["Si", 0.8289, 0.6642, 0.0064], ["Si", 0.8292, 0.1725, 0.9995], ["C", 0.1685, 0.6743, 0.014], ["C", 0.3329, 0.0049, 0.0148], ["C", 0.1617, 0.1646, 0.0132], ["C", 0.3298, 0.496, 0.0147], ["C", 0.4995, 0.8324, 0.0131], ["C", 0.4978, 0.3353, 0.0147], ["C", 0.6608, 0.6662, 0.0128], ["C", 0.8331, 0.0027, 0.0118], ["C", 0.6578, 0.1611, 0.0132], ["C", 0.8281, 0.4969, 0.0149], ["C", 0.9946, 0.8342, 0.0144], ["C", 0.9971, 0.3415, 0.0131], ["Si", 0.1672, 0.6677, 0.0561], ["Si", 0.3344, 0.0011, 0.0563], ["Si", 0.165, 0.1657, 0.0556], ["Si", 0.3327, 0.4988, 0.0564], ["Si", 0.5007, 0.8343, 0.0554], ["Si", 0.4993, 0.3335, 0.0565], ["Si", 0.665, 0.6667, 0.0563], ["Si", 0.8336, 0.0008, 0.0549], ["Si", 0.6643, 0.1645, 0.0555], ["Si", 0.8328, 0.4987, 0.0569], ["Si", 0.9993, 0.8343, 0.0568], ["Si", 0.9996, 0.3353, 0.0555], ["C", 0.1667, 0.5, 0.0702], ["C", 0.3333, 0.8333, 0.0702], ["C", 0.1667, 1.0, 0.0702], ["C", 0.3333, 0.3333, 0.0702], ["C", 0.5, 0.6667, 0.0702], ["C", 0.5, 0.1667, 0.0702], ["C", 0.6667, 0.5, 0.0702], ["C", 0.8333, 0.8333, 0.0702], ["C", 0.6667, 1.0, 0.0702], ["C", 0.8333, 0.3333, 0.0702], ["C", 0.0, 0.6667, 0.0702], ["C", 0.0, 0.1667, 0.0702], ["Si", 0.1667, 0.5, 0.1125], ["Si", 0.3333, 0.8333, 0.1125], ["Si", 0.1667, 1.0, 0.1125], ["Si", 0.3333, 0.3333, 0.1125], ["Si", 0.5, 0.6667, 0.1125], ["Si", 0.5, 0.1667, 0.1125], ["Si", 0.6667, 0.5, 0.1125], ["Si", 0.8333, 0.8333, 0.1125], ["Si", 0.6667, 1.0, 0.1125], ["Si", 0.8333, 0.3333, 0.1125], ["Si", 0.0, 0.6667, 0.1125], ["Si", 0.0, 0.1667, 0.1125], ["C", 0.1667, 0.6667, 0.1266], ["C", 0.3333, 0.0, 0.1266], ["C", 0.1667, 0.1667, 0.1266], ["C", 0.3333, 0.5, 0.1266], ["C", 0.5, 0.8333, 0.1266], ["C", 0.5, 0.3333, 0.1266], ["C", 0.6667, 0.6667, 0.1266], ["C", 0.8333, 0.0, 0.1266], ["C", 0.6667, 0.1667, 0.1266], ["C", 0.8333, 0.5, 0.1266], ["C", 0.0, 0.8333, 0.1266], ["C", 0.0, 0.3333, 0.1266], ["Si", 0.1667, 0.6667, 0.1688], ["Si", 0.3333, 0.0, 0.1688], ["Si", 0.1667, 0.1667, 0.1688], ["Si", 0.3333, 0.5, 0.1688], ["Si", 0.5, 0.8333, 0.1688], ["Si", 0.5, 0.3333, 0.1688], ["Si", 0.6667, 0.6667, 0.1688], ["Si", 0.8333, 0.0, 0.1688], ["Si", 0.6667, 0.1667, 0.1688], ["Si", 0.8333, 0.5, 0.1688], ["Si", 0.0, 0.8333, 0.1688], ["Si", 0.0, 0.3333, 0.1688], ["C", 1.0, 0.5, 0.1827], ["C", 0.1667, 0.8333, 0.1827], ["C", 0.0, 0.0, 0.1827], ["C", 0.1667, 0.3333, 0.1827], ["C", 0.3333, 0.6667, 0.1827], ["C", 0.3333, 0.1667, 0.1827], ["C", 0.5, 0.5, 0.1827], ["C", 0.6667, 0.8333, 0.1827], ["C", 0.5, 1.0, 0.1827], ["C", 0.6667, 0.3333, 0.1827], ["C", 0.8333, 0.6667, 0.1827], ["C", 0.8333, 0.1667, 0.1827], ["Si", 1.0, 0.5, 0.2251], ["Si", 0.1667, 0.8333, 0.2251], ["Si", 0.0, 0.0, 0.2251], ["Si", 0.1667, 0.3333, 0.2251], ["Si", 0.3333, 0.6667, 0.2251], ["Si", 0.3333, 0.1667, 0.2251], ["Si", 0.5, 0.5, 0.2251], ["Si", 0.6667, 0.8333, 0.2251], ["Si", 0.5, 1.0, 0.2251], ["Si", 0.6667, 0.3333, 0.2251], ["Si", 0.8333, 0.6667, 0.2251], ["Si", 0.8333, 0.1667, 0.2251], ["C", 0.1667, 0.6667, 0.2392], ["C", 0.3333, 0.0, 0.2392], ["C", 0.1667, 0.1667, 0.2392], ["C", 0.3333, 0.5, 0.2392], ["C", 0.5, 0.8333, 0.2392], ["C", 0.5, 0.3333, 0.2392], ["C", 0.6667, 0.6667, 0.2392], ["C", 0.8333, 0.0, 0.2392], ["C", 0.6667, 0.1667, 0.2392], ["C", 0.8333, 0.5, 0.2392], ["C", 0.0, 0.8333, 0.2392], ["C", 0.0, 0.3333, 0.2392], ["H", 0.1667, 0.6667, 0.2631], ["H", 0.3333, 0.0, 0.2631], ["H", 0.1667, 0.1667, 0.2631], ["H", 0.3333, 0.5, 0.2631], ["H", 0.5, 0.8333, 0.2631], ["H", 0.5, 0.3333, 0.2631], ["H", 0.6667, 0.6667, 0.2631], ["H", 0.8333, 0.0, 0.2631], ["H", 0.6667, 0.1667, 0.2631], ["H", 0.8333, 0.5, 0.2631], ["H", 0.0, 0.8333, 0.2631], ["H", 0.0, 0.3333, 0.2631], ["Sm", 0.7657, 0.4127, 0.8115], ["Sm", 0.6977, 0.7271, 0.6813], ["O", 0.3938, 0.0578, 0.8088], ["O", 0.96, 0.2172, 0.7562], ["O", 0.6678, 0.8435, 0.6477], ["Zr", 0.6453, 0.4098, 0.7393], ["N", 0.1342, 0.189, 0.6981], ["O", 0.7062, 0.2291, 0.8436], ["O", 0.2124, 0.6175, 0.7623], ["Zr", 0.2153, 0.0468, 0.9317], ["Sm", 0.2185, 0.7383, 0.9404], ["Sm", 0.4492, 0.0636, 0.7621], ["O", 0.374, 0.71, 0.9091], ["N", 0.1971, 0.0371, 0.8522], ["O", 0.0509, 0.4016, 0.9116], ["Sm", 0.9965, 0.7788, 0.7479], ["O", 0.522, 0.6219, 0.7809], ["Sm", 0.0205, 0.2987, 0.677], ["O", 0.5661, 0.204, 0.7229], ["O", 0.5718, 0.9421, 0.7643], ["O", 0.4454, 0.4502, 0.9009], ["O", 0.1986, 0.3607, 0.6468], ["O", 0.3786, 0.7705, 0.8185], ["Sm", 0.3561, 0.3551, 0.6805], ["N", 0.9958, 0.5627, 0.961], ["Sm", 0.8459, 0.3793, 0.9347], ["O", 0.0598, 0.8061, 0.8029], ["O", 0.8686, 0.8643, 0.7274], ["O", 0.5829, 0.745, 0.8517], ["O", 0.1729, 0.8388, 0.6487], ["O", 0.6557, 0.3304, 0.9644], ["Sm", 0.6552, 0.5779, 0.8725], ["N", 0.0054, 0.991, 0.9568], ["Sm", 0.7599, 0.981, 0.7388], ["N", 0.0422, 0.6782, 0.7059], ["Sm", 0.1766, 0.1983, 0.7449], ["O", 0.4063, 0.3993, 0.7371], ["O", 0.4928, 0.9857, 0.6495], ["O", 0.8257, 0.5857, 0.8421], ["Zr", 0.3837, 0.7222, 0.8631], ["O", 0.8393, 0.6716, 0.6493], ["Sm", 0.6227, 0.1734, 0.6755], ["O", 0.8284, 0.1885, 0.9632], ["O", 0.6847, 0.5248, 0.7013], ["Zr", 0.9908, 0.2212, 0.8045], ["O", 0.3452, 0.1836, 0.964], ["Sm", 0.9749, 0.159, 0.9324], ["O", 0.6725, 0.8305, 0.9606], ["Sm", 0.25, 0.2707, 0.8657], ["O", 0.1717, 0.1915, 0.9105], ["O", 0.4172, 0.1696, 0.9055], ["N", 0.1866, 0.2294, 0.7995], ["O", 0.5122, 0.5329, 0.6501], ["Sm", 0.89, 0.7443, 0.9349], ["Sm", 0.2181, 0.6848, 0.6748], ["Sm", 0.3975, 0.6163, 0.7396], ["O", 0.4843, 0.4854, 0.9621], ["O", 0.5595, 0.3164, 0.7806], ["O", 0.5081, 0.9502, 0.8721], ["N", 0.4509, 0.957, 0.9586], ["Zr", 0.8756, 0.5355, 0.6786], ["Sm", 0.2993, 0.4821, 0.9304], ["O", 0.9891, 0.9926, 0.6483], ["O", 0.3218, 0.6378, 0.9653], ["O", 0.8197, 0.1688, 0.6502], ["O", 0.8108, 0.0212, 0.8086], ["Sm", 0.1406, 0.9971, 0.6787], ["O", 0.6899, 0.3592, 0.6488], ["Sm", 0.7474, 0.0579, 0.859], ["Sm", 0.4285, 0.403, 0.7985], ["N", 0.2114, 0.0073, 0.754], ["Sm", 0.1565, 0.6659, 0.8056], ["N", 0.3454, 0.1711, 0.6548], ["O", 0.2629, 0.4931, 0.8587], ["O", 0.998, 0.2194, 0.8514], ["O", 0.4818, 0.3609, 0.8427], ["Sm", 0.0066, 0.461, 0.7404], ["Sm", 0.0264, 0.8003, 0.8632], ["O", 0.9904, 0.42, 0.8105], ["O", 0.577, 0.7877, 0.7134], ["Sm", 0.4595, 0.1229, 0.8577], ["Zr", 0.1938, 0.0251, 0.8066], ["O", 0.1533, 0.3262, 0.9636], ["N", 0.7299, 0.488, 0.9125], ["O", 0.8513, 0.3461, 0.7014], ["O", 0.7787, 0.0933, 0.9055], ["N", 0.8429, 0.5143, 0.7605], ["N", 0.0228, 0.5129, 0.6513], ["Sm", 0.5793, 0.9166, 0.9281], ["Sm", 0.5871, 0.8184, 0.804], ["O", 0.1108, 0.8391, 0.9109], ["O", 0.1514, 0.6771, 0.8573], ["O", 0.8416, 0.7834, 0.8905], ["O", 0.1591, 0.8698, 0.9662], ["Zr", 0.5299, 0.3592, 0.9307], ["Sm", 0.0387, 0.437, 0.8648], ["O", 0.2116, 0.5093, 0.7046]]}, "structure_after_r2scan": {"lattice_angstrom": [[9.228, 5.328, 0.0], [-9.228, 5.328, 0.0], [0.0, 0.0, 44.75]], "sites_fractional": [["Si", 0.0031, 0.4996, 0.6143], ["Si", 0.1678, 0.8379, 0.6116], ["Si", 0.9971, 0.0011, 0.6121], ["Si", 0.1723, 0.3359, 0.6118], ["Si", 0.3365, 0.6671, 0.6028], ["Si", 0.3396, 0.1663, 0.6164], ["Si", 0.5064, 0.5086, 0.613], ["Si", 0.6706, 0.8365, 0.6114], ["Si", 0.4898, 0.9878, 0.6118], ["Si", 0.6714, 0.3415, 0.6117], ["Si", 0.8362, 0.67, 0.6123], ["Si", 0.8267, 0.1632, 0.6137], ["C", 0.1681, 0.6678, 0.5985], ["C", 0.3331, 0.0009, 0.5978], ["C", 0.1708, 0.1674, 0.5997], ["C", 0.3371, 0.501, 0.597], ["C", 0.5026, 0.8325, 0.5963], ["C", 0.5014, 0.3374, 0.5996], ["C", 0.6707, 0.6698, 0.5978], ["C", 0.8333, 0.0035, 0.5976], ["C", 0.6609, 0.1647, 0.5996], ["C", 0.8395, 0.5042, 0.5982], ["C", 0.0007, 0.8352, 0.598], ["C", 0.9998, 0.3316, 0.5997], ["Si", 0.1661, 0.6666, 0.5553], ["Si", 0.3332, 0.0015, 0.5563], ["Si", 0.1675, 0.1662, 0.5571], ["Si", 0.3343, 0.4994, 0.5548], ["Si", 0.5011, 0.8338, 0.5545], ["Si", 0.4998, 0.3337, 0.557], ["Si", 0.6679, 0.6669, 0.5561], ["Si", 0.8338, 0.001, 0.5561], ["Si", 0.6651, 0.1662, 0.5568], ["Si", 0.8344, 0.5006, 0.5563], ["Si", 0.9999, 0.834, 0.5562], ["Si", 0.9988, 0.3319, 0.5569], ["C", 0.1667, 0.5, 0.5422], ["C", 0.3333, 0.8333, 0.5422], ["C", 0.1667, 1.0, 0.5422], ["C", 0.3333, 0.3333, 0.5422], ["C", 0.5, 0.6667, 0.5422], ["C", 0.5, 0.1667, 0.5422], ["C", 0.6667, 0.5, 0.5422], ["C", 0.8333, 0.8333, 0.5422], ["C", 0.6667, 1.0, 0.5422], ["C", 0.8333, 0.3333, 0.5422], ["C", 0.0, 0.6667, 0.5422], ["C", 0.0, 0.1667, 0.5422], ["Si", 0.1667, 0.5, 0.4999], ["Si", 0.3333, 0.8333, 0.4999], ["Si", 0.1667, 1.0, 0.4999], ["Si", 0.3333, 0.3333, 0.4999], ["Si", 0.5, 0.6667, 0.4999], ["Si", 0.5, 0.1667, 0.4999], ["Si", 0.6667, 0.5, 0.4999], ["Si", 0.8333, 0.8333, 0.4999], ["Si", 0.6667, 1.0, 0.4999], ["Si", 0.8333, 0.3333, 0.4999], ["Si", 0.0, 0.6667, 0.4999], ["Si", 0.0, 0.1667, 0.4999], ["C", 0.1667, 0.6667, 0.4858], ["C", 0.3333, 0.0, 0.4858], ["C", 0.1667, 0.1667, 0.4858], ["C", 0.3333, 0.5, 0.4858], ["C", 0.5, 0.8333, 0.4858], ["C", 0.5, 0.3333, 0.4858], ["C", 0.6667, 0.6667, 0.4858], ["C", 0.8333, 0.0, 0.4858], ["C", 0.6667, 0.1667, 0.4858], ["C", 0.8333, 0.5, 0.4858], ["C", 0.0, 0.8333, 0.4858], ["C", 0.0, 0.3333, 0.4858], ["Si", 0.1667, 0.6667, 0.4436], ["Si", 0.3333, 0.0, 0.4436], ["Si", 0.1667, 0.1667, 0.4436], ["Si", 0.3333, 0.5, 0.4436], ["Si", 0.5, 0.8333, 0.4436], ["Si", 0.5, 0.3333, 0.4436], ["Si", 0.6667, 0.6667, 0.4436], ["Si", 0.8333, 0.0, 0.4436], ["Si", 0.6667, 0.1667, 0.4436], ["Si", 0.8333, 0.5, 0.4436], ["Si", 0.0, 0.8333, 0.4436], ["Si", 0.0, 0.3333, 0.4436], ["C", 1.0, 0.5, 0.4296], ["C", 0.1667, 0.8333, 0.4296], ["C", 0.0, 0.0, 0.4296], ["C", 0.1667, 0.3333, 0.4296], ["C", 0.3333, 0.6667, 0.4296], ["C", 0.3333, 0.1667, 0.4296], ["C", 0.5, 0.5, 0.4296], ["C", 0.6667, 0.8333, 0.4296], ["C", 0.5, 1.0, 0.4296], ["C", 0.6667, 0.3333, 0.4296], ["C", 0.8333, 0.6667, 0.4296], ["C", 0.8333, 0.1667, 0.4296], ["Si", 1.0, 0.5, 0.3873], ["Si", 0.1667, 0.8333, 0.3873], ["Si", 0.0, 0.0, 0.3873], ["Si", 0.1667, 0.3333, 0.3873], ["Si", 0.3333, 0.6667, 0.3873], ["Si", 0.3333, 0.1667, 0.3873], ["Si", 0.5, 0.5, 0.3873], ["Si", 0.6667, 0.8333, 0.3873], ["Si", 0.5, 1.0, 0.3873], ["Si", 0.6667, 0.3333, 0.3873], ["Si", 0.8333, 0.6667, 0.3873], ["Si", 0.8333, 0.1667, 0.3873], ["C", 0.1667, 0.6667, 0.3732], ["C", 0.3333, 0.0, 0.3732], ["C", 0.1667, 0.1667, 0.3732], ["C", 0.3333, 0.5, 0.3732], ["C", 0.5, 0.8333, 0.3732], ["C", 0.5, 0.3333, 0.3732], ["C", 0.6667, 0.6667, 0.3732], ["C", 0.8333, 0.0, 0.3732], ["C", 0.6667, 0.1667, 0.3732], ["C", 0.8333, 0.5, 0.3732], ["C", 0.0, 0.8333, 0.3732], ["C", 0.0, 0.3333, 0.3732], ["H", 0.1667, 0.6667, 0.3493], ["H", 0.3333, 0.0, 0.3493], ["H", 0.1667, 0.1667, 0.3493], ["H", 0.3333, 0.5, 0.3493], ["H", 0.5, 0.8333, 0.3493], ["H", 0.5, 0.3333, 0.3493], ["H", 0.6667, 0.6667, 0.3493], ["H", 0.8333, 0.0, 0.3493], ["H", 0.6667, 0.1667, 0.3493], ["H", 0.8333, 0.5, 0.3493], ["H", 0.0, 0.8333, 0.3493], ["H", 0.0, 0.3333, 0.3493], ["Si", 0.9968, 0.5088, 0.999], ["Si", 0.1712, 0.8378, 0.0012], ["Si", 0.0008, 0.9979, 0.9973], ["Si", 0.1602, 0.3314, 0.0005], ["Si", 0.3317, 0.6647, 0.0003], ["Si", 0.3325, 0.168, 0.0012], ["Si", 0.4937, 0.4938, 0.999], ["Si", 0.6689, 0.8348, 0.9973], ["Si", 0.4952, 0.9985, 0.9967], ["Si", 0.6588, 0.3276, 0.002], ["Si", 0.8325, 0.6617, 0.0089], ["Si", 0.8296, 0.1702, 0.0011], ["C", 0.1674, 0.6693, 0.0144], ["C", 0.3336, 0.0029, 0.0148], ["C", 0.1633, 0.1647, 0.0138], ["C", 0.3312, 0.4974, 0.0139], ["C", 0.5013, 0.8323, 0.0126], ["C", 0.4968, 0.3337, 0.0151], ["C", 0.6641, 0.6646, 0.0122], ["C", 0.8341, 0.0005, 0.0125], ["C", 0.6614, 0.1635, 0.0146], ["C", 0.8272, 0.4941, 0.0161], ["C", 0.9989, 0.8321, 0.0142], ["C", 0.9975, 0.3382, 0.0141], ["Si", 0.1673, 0.6669, 0.0561], ["Si", 0.3344, 0.0006, 0.0562], ["Si", 0.1654, 0.1659, 0.0558], ["Si", 0.3327, 0.4989, 0.056], ["Si", 0.5009, 0.8342, 0.0551], ["Si", 0.4986, 0.3329, 0.0566], ["Si", 0.6652, 0.6661, 0.0566], ["Si", 0.8335, 0.0004, 0.0553], ["Si", 0.6648, 0.1652, 0.0561], ["Si", 0.8325, 0.4979, 0.0577], ["Si", 0.0006, 0.834, 0.057], ["Si", 0.9999, 0.3349, 0.0559], ["C", 0.1667, 0.5, 0.0702], ["C", 0.3333, 0.8333, 0.0702], ["C", 0.1667, 1.0, 0.0702], ["C", 0.3333, 0.3333, 0.0702], ["C", 0.5, 0.6667, 0.0702], ["C", 0.5, 0.1667, 0.0702], ["C", 0.6667, 0.5, 0.0702], ["C", 0.8333, 0.8333, 0.0702], ["C", 0.6667, 1.0, 0.0702], ["C", 0.8333, 0.3333, 0.0702], ["C", 0.0, 0.6667, 0.0702], ["C", 0.0, 0.1667, 0.0702], ["Si", 0.1667, 0.5, 0.1125], ["Si", 0.3333, 0.8333, 0.1125], ["Si", 0.1667, 1.0, 0.1125], ["Si", 0.3333, 0.3333, 0.1125], ["Si", 0.5, 0.6667, 0.1125], ["Si", 0.5, 0.1667, 0.1125], ["Si", 0.6667, 0.5, 0.1125], ["Si", 0.8333, 0.8333, 0.1125], ["Si", 0.6667, 1.0, 0.1125], ["Si", 0.8333, 0.3333, 0.1125], ["Si", 0.0, 0.6667, 0.1125], ["Si", 0.0, 0.1667, 0.1125], ["C", 0.1667, 0.6667, 0.1266], ["C", 0.3333, 0.0, 0.1266], ["C", 0.1667, 0.1667, 0.1266], ["C", 0.3333, 0.5, 0.1266], ["C", 0.5, 0.8333, 0.1266], ["C", 0.5, 0.3333, 0.1266], ["C", 0.6667, 0.6667, 0.1266], ["C", 0.8333, 0.0, 0.1266], ["C", 0.6667, 0.1667, 0.1266], ["C", 0.8333, 0.5, 0.1266], ["C", 0.0, 0.8333, 0.1266], ["C", 0.0, 0.3333, 0.1266], ["Si", 0.1667, 0.6667, 0.1688], ["Si", 0.3333, 0.0, 0.1688], ["Si", 0.1667, 0.1667, 0.1688], ["Si", 0.3333, 0.5, 0.1688], ["Si", 0.5, 0.8333, 0.1688], ["Si", 0.5, 0.3333, 0.1688], ["Si", 0.6667, 0.6667, 0.1688], ["Si", 0.8333, 0.0, 0.1688], ["Si", 0.6667, 0.1667, 0.1688], ["Si", 0.8333, 0.5, 0.1688], ["Si", 0.0, 0.8333, 0.1688], ["Si", 0.0, 0.3333, 0.1688], ["C", 1.0, 0.5, 0.1827], ["C", 0.1667, 0.8333, 0.1827], ["C", 0.0, 0.0, 0.1827], ["C", 0.1667, 0.3333, 0.1827], ["C", 0.3333, 0.6667, 0.1827], ["C", 0.3333, 0.1667, 0.1827], ["C", 0.5, 0.5, 0.1827], ["C", 0.6667, 0.8333, 0.1827], ["C", 0.5, 1.0, 0.1827], ["C", 0.6667, 0.3333, 0.1827], ["C", 0.8333, 0.6667, 0.1827], ["C", 0.8333, 0.1667, 0.1827], ["Si", 1.0, 0.5, 0.2251], ["Si", 0.1667, 0.8333, 0.2251], ["Si", 0.0, 0.0, 0.2251], ["Si", 0.1667, 0.3333, 0.2251], ["Si", 0.3333, 0.6667, 0.2251], ["Si", 0.3333, 0.1667, 0.2251], ["Si", 0.5, 0.5, 0.2251], ["Si", 0.6667, 0.8333, 0.2251], ["Si", 0.5, 1.0, 0.2251], ["Si", 0.6667, 0.3333, 0.2251], ["Si", 0.8333, 0.6667, 0.2251], ["Si", 0.8333, 0.1667, 0.2251], ["C", 0.1667, 0.6667, 0.2392], ["C", 0.3333, 0.0, 0.2392], ["C", 0.1667, 0.1667, 0.2392], ["C", 0.3333, 0.5, 0.2392], ["C", 0.5, 0.8333, 0.2392], ["C", 0.5, 0.3333, 0.2392], ["C", 0.6667, 0.6667, 0.2392], ["C", 0.8333, 0.0, 0.2392], ["C", 0.6667, 0.1667, 0.2392], ["C", 0.8333, 0.5, 0.2392], ["C", 0.0, 0.8333, 0.2392], ["C", 0.0, 0.3333, 0.2392], ["H", 0.1667, 0.6667, 0.2631], ["H", 0.3333, 0.0, 0.2631], ["H", 0.1667, 0.1667, 0.2631], ["H", 0.3333, 0.5, 0.2631], ["H", 0.5, 0.8333, 0.2631], ["H", 0.5, 0.3333, 0.2631], ["H", 0.6667, 0.6667, 0.2631], ["H", 0.8333, 0.0, 0.2631], ["H", 0.6667, 0.1667, 0.2631], ["H", 0.8333, 0.5, 0.2631], ["H", 0.0, 0.8333, 0.2631], ["H", 0.0, 0.3333, 0.2631], ["Sm", 0.7485, 0.3845, 0.8114], ["Sm", 0.6825, 0.7189, 0.6814], ["O", 0.3392, 0.9828, 0.8077], ["O", 0.9406, 0.2098, 0.7564], ["O", 0.6653, 0.8438, 0.6468], ["Zr", 0.6398, 0.362, 0.736], ["N", 0.1354, 0.1837, 0.6965], ["O", 0.7026, 0.1867, 0.8371], ["O", 0.2094, 0.685, 0.7584], ["Zr", 0.2106, 0.0283, 0.9336], ["Sm", 0.1695, 0.6875, 0.9334], ["Sm", 0.4039, 0.0073, 0.7599], ["O", 0.3728, 0.6978, 0.9082], ["N", 0.1908, 0.0297, 0.8512], ["O", 0.061, 0.4347, 0.9121], ["Sm", 0.9576, 0.7629, 0.7478], ["O", 0.5238, 0.6017, 0.777], ["Sm", 0.016, 0.294, 0.678], ["O", 0.5635, 0.1414, 0.7218], ["O", 0.5509, 0.895, 0.763], ["O", 0.4391, 0.4272, 0.8988], ["O", 0.2013, 0.3656, 0.6474], ["O", 0.3836, 0.7385, 0.8165], ["Sm", 0.3676, 0.3481, 0.682], ["N", 0.9764, 0.5407, 0.9627], ["Sm", 0.8266, 0.3541, 0.9335], ["O", 0.0138, 0.7945, 0.8061], ["O", 0.8335, 0.8641, 0.7249], ["O", 0.5896, 0.7354, 0.8525], ["O", 0.1676, 0.8339, 0.6476], ["O", 0.6487, 0.3286, 0.9659], ["Sm", 0.6484, 0.5527, 0.8713], ["N", 0.0109, 0.983, 0.9589], ["Sm", 0.7276, 0.9973, 0.7316], ["N", 0.026, 0.6899, 0.7037], ["Sm", 0.1537, 0.185, 0.7444], ["O", 0.4054, 0.3495, 0.7378], ["O", 0.4681, 0.9493, 0.6474], ["O", 0.8505, 0.5454, 0.8489], ["Zr", 0.3848, 0.707, 0.8626], ["O", 0.8335, 0.6688, 0.6492], ["Sm", 0.5879, 0.1511, 0.6715], ["O", 0.8262, 0.1808, 0.9651], ["O", 0.6575, 0.4918, 0.7006], ["Zr", 0.9828, 0.2131, 0.805], ["O", 0.3399, 0.1806, 0.9643], ["Sm", 0.9733, 0.1484, 0.934], ["O", 0.684, 0.8255, 0.9604], ["Sm", 0.2405, 0.2611, 0.8647], ["O", 0.1708, 0.1794, 0.9112], ["O", 0.4118, 0.15, 0.9056], ["N", 0.1793, 0.2251, 0.8001], ["O", 0.5073, 0.5308, 0.6491], ["Sm", 0.8461, 0.738, 0.9363], ["Sm", 0.2137, 0.6887, 0.6776], ["Sm", 0.3928, 0.6465, 0.7423], ["O", 0.4875, 0.4841, 0.9619], ["O", 0.5446, 0.2535, 0.7766], ["O", 0.5069, 0.9339, 0.8725], ["N", 0.4827, 0.9953, 0.9595], ["Zr", 0.8612, 0.5267, 0.6783], ["Sm", 0.3027, 0.4783, 0.9297], ["O", 0.9809, 0.9926, 0.6479], ["O", 0.3218, 0.6508, 0.9642], ["O", 0.8095, 0.163, 0.6504], ["O", 0.8336, 0.0023, 0.8094], ["Sm", 0.1215, 0.9753, 0.6796], ["O", 0.6899, 0.3607, 0.6481], ["Sm", 0.749, 0.0244, 0.8605], ["Sm", 0.4293, 0.3752, 0.7917], ["N", 0.1742, 0.9869, 0.755], ["Sm", 0.1625, 0.6907, 0.8069], ["N", 0.3547, 0.1602, 0.655], ["O", 0.2553, 0.4859, 0.8595], ["O", 0.9965, 0.2187, 0.8516], ["O", 0.5162, 0.351, 0.8371], ["Sm", 0.0008, 0.4581, 0.745], ["Sm", 0.0145, 0.7953, 0.8641], ["O", 0.9993, 0.4247, 0.8049], ["O", 0.5337, 0.7847, 0.7067], ["Sm", 0.4486, 0.0958, 0.8556], ["Zr", 0.1616, 0.0073, 0.806], ["O", 0.1484, 0.3246, 0.9642], ["N", 0.7167, 0.4823, 0.9143], ["O", 0.8311, 0.3502, 0.7056], ["O", 0.781, 0.1156, 0.9057], ["N", 0.815, 0.4985, 0.7609], ["N", 0.0183, 0.5102, 0.6526], ["Sm", 0.5699, 0.9137, 0.9287], ["Sm", 0.6065, 0.7982, 0.8035], ["O", 0.0826, 0.8279, 0.9123], ["O", 0.1679, 0.6915, 0.8598], ["O", 0.8203, 0.7858, 0.8904], ["O", 0.1765, 0.8567, 0.9652], ["Zr", 0.5177, 0.3398, 0.9315], ["Sm", 0.0215, 0.4399, 0.8637], ["O", 0.1913, 0.4997, 0.7101]]}, "definitions": "The barrier for holes is the channel's valence edge less the insulator's, and that for electrons is the insulator's conduction edge less the channel's. By our own rule, the glass's valence edge passes over one filled level for every 20 anions, which in oxides usually puts it 0.2 to 0.7 eV under the highest, and with nitrogen can put it further. Its conduction edge passes over up to as many empty levels that are spread over fewer than ten atoms.", "run_times": ["r²SCAN and HSE06 on the channel's crystal in our DFT code (8 atoms): 8 s on 16 vCPUs (Intel Xeon).", "melt, quench and vibrations of the glass with PET-MAD, 6 runs (98 atoms): 1,745 to 1,805 s each on 4 vCPUs (AMD EPYC).", "r²SCAN relaxation of the glass in our DFT code, 6 runs (98 atoms): 233 to 670 s each on 16 vCPUs (Intel Xeon).", "levels of the glass in our DFT code, once with HSE06 and twice with dielectric-dependent PBE0, 6 runs (98 atoms): 422 to 755 s each on 16 vCPUs (Intel Xeon).", "melt and quench of the insulator on the channel with PET-MAD, 10 runs (265 atoms): 437 to 1,484 s each on 16 vCPUs (AMD EPYC, Intel Xeon).", "r²SCAN relaxation of the stack in our DFT code, 10 runs (361 atoms): 215 to 833 s each on 16 vCPUs (Intel Xeon)."]}